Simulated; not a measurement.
{"formula": "CuCoPu2O8", "space_group": "Cmmm", "property": "magnetic ground state among collinear orders", "method": {"name": "r²SCAN+U (U = 2.3 eV on Co)", "program": "dft", "known_error": "On oxides and halides with a U in our tests, it told rightly whether a magnet has a net moment or is an antiferromagnet in 158 of 184, missed measured ordered moments by 0.3 μB on average, and gave an order to 10 of 11 that really have none."}, "notes": ["The moments are spins alone, and a site's is that within a sphere whose radius is about 0.4 of its atom's shortest bond.", "A label such as O1 counts that element's sites, in the structure's order.", "The values with spin–orbit coupling rest on a further run, with no atom moved and the spins started along c. All the others leave it out. A small change in an actinide's spin doesn't show that the coupling matters little.", "r²SCAN binds monovalent Cu in oxides too weakly against divalent Cu and the metal, by about 0.1 eV for each Cu atom in our test against measurement. So it makes Cu₂O unstable against CuO and Cu, though the real one is stable.", "A partly filled 5f shell has several states in r²SCAN, and a calculation can end in one that is up to 0.1 eV per atom above the lowest, with another gap and another ranking of the magnetic orders.", "The moments on plutonium are the spins alone, without the orbital moment, which opposes the spin and is usually as large or larger. The real moments on plutonium, and their order, may be quite different, or they may vanish.", "The fillings of the 5f orbitals in these states weren't compared, so some of the difference between them may not be a coupling of the spins.", "r²SCAN puts the filled 5f levels of plutonium too high and the empty ones too low, so the real gap may be much wider than r²SCAN's, as it was by 1.5 to 2 eV in our tests of three dioxides."], "caution": "Some of these results are doubtful; see the notes after them.", "structure": {"cell": {"a": 6.393, "b": 6.467, "c": 6.986}, "sites": [["Cu", "2a", 0, 0, 0], ["Co", "2d", 0, 0, 0.5], ["Pu", "4l", 0, 0.5, 0.25], ["O", "4g", 0.2947, 0, 0], ["O", "4h", 0.3001, 0, 0.5], ["O", "8n", 0, 0.2071, 0.2526]], "relaxed_in": "r²SCAN+U (U = 2.3 eV on Co)", "starting_structure": "a calculated one from the Alexandria database"}, "values": {"magnetic_order": "antiferromagnetic", "kind_of_order_is_decided_in_this_method": true, "net_moment_μB_per_formula_unit": 0.0, "site_moments_μB": {"Cu": [0.59, -0.59], "Co": [2.51, -2.51], "Pu": [1.96, -1.96], "O1": [0.13, -0.13], "O2": [0.1, -0.1], "O3": [0.09, -0.09]}, "with_spin_orbit": {"sizes_of_spin_moments_μB": {"Cu": 0.6, "Co": 2.51, "Pu": 1.8}}, "without_it_on_the_same_k_points": {"sizes_of_spin_moments_μB": {"Cu": 0.59, "Co": 2.51, "Pu": 1.96}}, "list_of_orders": [{"order": "the ground state's order (spins opposed in none of the Pu–Pu pairs at 3.49 Å, none of the Co–Cu pairs at 3.49 Å, all of the Co–Pu pairs at 3.65 Å, none at 3.67 Å and all of the Cu–Cu pairs at 4.52 Å)", "energy_meV_per_magnetic_atom": -22}, {"order": "Co and Pu opposed to Cu (spins opposed in none of the Pu–Pu pairs at 3.49 Å, all of the Co–Cu pairs at 3.49 Å, none of the Co–Pu pairs at 3.65 Å, none at 3.67 Å and none of the Cu–Cu pairs at 4.52 Å)", "energy_meV_per_magnetic_atom": -10.3}, {"order": "spins opposed in none of the Pu–Pu pairs at 3.49 Å, all of the Co–Cu pairs at 3.49 Å, all of the Co–Pu pairs at 3.65 Å, none at 3.67 Å and all of the Cu–Cu pairs at 4.52 Å", "energy_meV_per_magnetic_atom": -7.0}, {"order": "parallel spins", "energy_meV_per_magnetic_atom": 0}, {"order": "Cu and Co opposed to Pu (spins opposed in none of the Pu–Pu pairs at 3.49 Å, none of the Co–Cu pairs at 3.49 Å, all of the Co–Pu pairs at 3.65 Å, all at 3.67 Å and none of the Cu–Cu pairs at 4.52 Å)", "energy_meV_per_magnetic_atom": 9.2}, {"order": "Co opposed to Cu and Pu (spins opposed in none of the Pu–Pu pairs at 3.49 Å, all of the Co–Cu pairs at 3.49 Å, all of the Co–Pu pairs at 3.65 Å, all at 3.67 Å and none of the Cu–Cu pairs at 4.52 Å)", "energy_meV_per_magnetic_atom": 14.0}, {"order": "spins opposed in all of the Pu–Pu pairs at 3.49 Å, all of the Co–Cu pairs at 3.49 Å, half of the Co–Pu pairs at 3.65 Å, half at 3.67 Å and none of the Cu–Cu pairs at 4.52 Å", "energy_meV_per_magnetic_atom": 29}]}, "ground_state": {"method": "r²SCAN+U", "program": "dft", "energy_above_hull_meV_per_atom": 59}, "notes_on_the_results": {"notes": ["By their coarse meshes of k-points, the list's energies can be several meV off.", "One compound that might be among its lowest competing phases, Cu₅Co₁₉O₃₂ (structure by analogy, space group R3m, with 56 atoms in its primitive cell), went uncalculated, so the energy above the hull may be too low.", "Spins are parallel out to 3.49 Å, and opposed in all of the Co–Pu pairs at 3.64 Å and in all of the Cu–Pu pairs at 3.64 Å. The spins form alternating (100) layers, 3.2 Å apart.", "This is the lowest state found from 23 collinear starts. The list's distances and energies, per Cu or Co or Pu atom, are from rougher runs with fewer k-points, on the structure relaxed from parallel spins. With the two compared states relaxed and with the full k-points, this state lies 23 meV per Cu or Co or Pu atom below parallel spins. The list leaves out further states, from −2.7 up. In the list, the state at 0 is a metal.", "In its magnetic order, a distortion strains the crystal by up to 0.9% and shifts atoms by up to 0.08 Å, which is averaged out in the structure that is given.", "The electrons with a U may settle in several states, and this is the lowest that a search found in this cell."]}}